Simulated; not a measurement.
{"title": "HCl breaking the Ge–Ge back bond of (*Ge)₂GeF₂, on Ge(100)-(2×1), with one F on each dimer atom (after 1 F₂)", "sort": "cleavage of a back bond", "process": "chemical etching, by neutral molecules or atoms in a vacuum, with no ions, light or solvent", "equation": "(*Ge)₂GeF₂ + HCl(g) → (*Ge)GeClF₂ + *GeH", "notation": "A star marks an atom that is bound to the rest of the solid, a dot a dangling bond, and (g) one molecule or atom in the gas.", "surface": "Ge(100)-(2×1), with one F on each dimer atom. It was made from the H-ended face, with F in place of each H. The surface had already been through (*Ge)₂(*GeF)GeF + F₂(g) → (*Ge)₂GeF₂ + *GeF₂. Each earlier step gave the lowest such product that a search found, whatever its barrier.", "molecules": ["HCl, hydrogen chloride"], "series": [{"series": "A molecule breaks one of a surface atom's bonds (the proton's relay: none; the surface: Ge(100)-(2×1), with one F on each dimer atom; the site: 1; the bond: to *Ge (a back bond); the atom's end groups: F₂; the atom's bonds to the solid: 2; the earlier steps: 1 × F₂)", "what_changes": "the etchant", "here": "HCl"}, {"series": "A molecule breaks one of a surface atom's bonds (the etchant: HCl; the proton's relay: none; the atom's end groups: F₂; the atom's bonds to the solid: 2; the earlier steps: 1 × F₂; the kind of bond: one to the solid)", "what_changes": "the surface and its site", "here": "Ge(100)-(2×1), with one F on each dimer atom; site 1; (*Ge)₂GeF₂; bond to *Ge (a back bond)"}, {"series": "A molecule breaks one of a surface atom's bonds (the etchant: HCl; the proton's relay: none; the surface: Ge(100)-(2×1), with one F on each dimer atom; the site: 1; the atom's end groups at first: F; the kind of bond: one to the solid; the earlier steps' gas: F₂)", "what_changes": "the number of earlier steps on that atom", "here": "1, (*Ge)₂GeF₂, bond to *Ge (a back bond)"}], "method": {"slab": "The slab was cut from the bulk crystal, with 7 atomic layers and an H-capped back. The lowest 2 layers and their H are held. For this record DFT relaxed all but the 32 held atoms of the slab's 82 (Ge₅₆H₁₆F₁₀), in a periodic cell of 11.31 by 11.31 Å at 90° (1.28 nm²) that is 25 Å high. The cell's sides and the held atoms' places were set beforehand, with our DFT code, another plane-wave PAW code.", "dft": "Plane-wave PAW DFT in VASP 6.6.1, with a cutoff of 500 eV, a 2×2 mesh of k-points shifted from Γ by 0.5 and 0.5 of a step, Gaussian smearing of 0.01 eV and a dipole correction. Each gas is one molecule in a box, at the same cutoff. The PAW datasets are VASP's Cl_h, F_GW_new, Ge_GW, Ge_d and H_GW, whose projectors are applied in real space on slabs. Of an element's two, the one with the d shell as valence is for its atoms in the bonds that the search named, those that leave, those bound to N, O or F before the step, and a gas's. Structures were converged on r²SCAN+rVV10's own forces, to 0.045 eV/Å unless a doubt says otherwise, by our optimiser, in which a learned potential only chooses the next point. Each energy is then a single point from a fresh start, with its total moment held at a whole number. Where a closed shell on a slab had orbitals that polarise easily, or a narrow gap, a start with opposed moments was tried too, and a triplet if that won, if the gap was narrow or, in r²SCAN+rVV10, if one atom had filled and empty levels close together. A molecule with a small gap was tried at other total moments. Other methods began from r²SCAN+rVV10's moments, and on a slab kept an open shell's total. The lowest state is given, and that search can miss a lower one. The values in HSE06-D3(BJ), rev-vdW-DF2 and RPBE are such single points on r²SCAN+rVV10's structures, and not those methods' own minima or saddles. RPBE has no dispersion term, so can put a state that dispersion binds, as it does a large adsorbed molecule, far too high. Short launches in RPBE start each run, seed its spins, and print the charges of r²SCAN+rVV10's orbitals, which they then hold still. Their energies and forces, of which VASP can warn, aren't used. HSE06's exact exchange is on VASP's coarser grid (PRECFOCK = Fast), which by an estimate puts about 1% of such cases off by 0.02 to 0.05 eV, or over 10% of a small value.", "search": "Paths were searched with the potential PET-MAD (PET-MAD-S 1.6, learned from r²SCAN without spin), with D3(BJ) added. From 2 choices of reacting atoms it relaxed 110 poses with the bonds half made, tried to climb from 16 of them to saddles, and drove the bonds from 10 other starts, and found 23 paths, repeats included. 6 of the lowest paths were then tried in DFT. The record gives one that runs downhill from the gas if there is one, and otherwise the lowest, preferring those without side reactions. Each saddle has a negative curvature in DFT, and was followed down on both sides. A lower path, or another reaction altogether, may exist. Any barrier between the gas and the path's start wasn't searched for in DFT. Beside those counts, a second search from 36 new starts, with another learned potential, offered DFT two further paths. The lowest product was also sought by a second search, from new starts.", "clusters": "A value “on a cluster” is the slab's in HSE06-D3(BJ), plus the named method's less HSE06-D3(BJ)'s on H13ClF2Ge6, which is cut from each structure around the reacting atoms, with H on its 12 cut bonds. A gas is its own cluster. Those runs are PySCF's, all-electron and scalar-relativistic (X2C), with density fitting and no counterpoise correction. The functionals are in x2c-TZVPPall with added diffuse functions, and the VV10 and rVV10 terms are evaluated on densities that were converged without them. Whatever the cluster leaves out, such as most of a molecule's binding by dispersion, stays the hybrid's. As a test of the cut, the change from r²SCAN+rVV10 to HSE06-D3(BJ) in the barrier differs by 0.04 eV between cluster and slab, or 3% of that value. In six steps of deposition, ωB97M-V's values on a cluster lay a mean 0.07 eV (6%) from its values on the whole slab in our DFT code, mostly binding more, and 0.19 eV (25%) for one adsorption.", "zero_point_terms": "They are harmonic, from the vibrations of 10 atoms at and around the reacting bonds, with all the others held. DFT's are from central differences of 0.03 Å, which soften the turning of an X–H, so that a free H₂'s or HF's reads up to about 200i cm⁻¹. "}, "known_errors": ["Where 17 saddles from the same search were set against experiments, mostly for small molecules on silicon and metals, r²SCAN+rVV10's energy from the gas was off by 0.38 eV on average (70% of their mean size), and too low in 16. Against seven measured activation energies of eliminations from silanes, halodisilanes and germanes in the gas, r²SCAN+rVV10 with zero-point terms was off by 0.18 eV on average (8%), and missed our mark on the changes between like reactions (0.28 eV off, or about 100% of their mean size). On those molecules ωB97M-V (7%) and CCSD(T) (5%) met our marks. The highest step of one atom's removal didn't predict the measured activation energies of eight whole etches of Si and SiO₂, and missed our mark. Three of those, all by halogens or their atoms, had a stage for which no path to a stable product was found, and the other five were off by 0.8 eV on average (about 80%). These checks, and any counts of repeated searches, are from calculations in our DFT code, another code. The quickest 26 of 28 steps that were searched afresh in both codes had the same sort of outcome, though in one a search found only a part of the path. Their r²SCAN+rVV10 barriers and other energies differed by a mean 0.018 eV (under 2%), and by at most 0.05 eV but for two reaction energies (0.13 and 0.28 eV), whose searches probably found different products. The other 2 weren't compared.", "In a random 44 steps with a whole barrier, a harder search from another seed moved that by a mean 0.04 eV (3%), and lowered no highest saddle by over 0.05 eV, but in two it found only a barrier 0.3 or 0.5 eV (5 or 48%) higher. Of eight with a partial or stray path, it lowered one by 1.05 eV (75% of those barriers' mean). Of 11 with no barrier, it gave a saddle in one. ", "Energies are electronic ones, extrapolated to no smearing, with no zero-point, thermal or entropy terms and no spin–orbit coupling. They hold for this slab and coverage, and the slab's size wasn't varied for this case.", "A surface that earlier steps prepared may not be in its lowest form. "], "reacting_bonds": {"mechanism_searched": "The reacting Ge atom gains Cl, and the Ge atom from which it parts gains H.", "site_and_mechanism": "directly", "bonds_to_form": ["Ge49–Cl83", "Ge42–H84"], "bonds_to_break": ["Cl83–H84", "Ge49–Ge42"]}, "outcome": "One saddle was found on the path.", "values": [{"quantity": "barrier", "definition": "The energy of the saddle less that of the adsorbed complex. The path itself starts 0.06 eV above the latter, and no barrier between those two was calculated.", "eV": {"r²SCAN+rVV10": 1.59, "HSE06-D3(BJ)": 1.75, "rev-vdW-DF2": 1.45, "RPBE": 1.52, "ωB97M-V on a cluster": 2.01}, "agreement": "The slab's 3 methods with dispersion span 0.30 eV, or 19% of r²SCAN+rVV10's value.", "zero_point_term_to_add_eV": {"r²SCAN+rVV10": -0.1}}, {"quantity": "saddle's energy from the gas", "definition": "The energy of the saddle less that of the reactants apart. It's negative where the saddle lies below the gas's level.", "eV": {"r²SCAN+rVV10": 1.23, "HSE06-D3(BJ)": 1.46, "rev-vdW-DF2": 1.19, "RPBE": 1.81, "ωB97M-V on a cluster": 1.71}, "agreement": "The slab's 3 methods with dispersion agree on the sign, and span 0.27 eV, or 22% of r²SCAN+rVV10's value. RPBE, without dispersion, has the same sign as r²SCAN+rVV10.", "zero_point_term_to_add_eV": {"r²SCAN+rVV10": -0.04}}, {"quantity": "reverse barrier", "definition": "The energy of the saddle less that of the path's end.", "eV": {"r²SCAN+rVV10": 1.44, "HSE06-D3(BJ)": 1.51, "rev-vdW-DF2": 1.24, "RPBE": 1.32, "ωB97M-V on a cluster": 1.82}, "agreement": "The slab's 3 methods with dispersion span 0.27 eV, or 19% of r²SCAN+rVV10's value.", "zero_point_term_to_add_eV": {"r²SCAN+rVV10": -0.09}}, {"quantity": "largest rise", "definition": "Each method's own largest rise from one state to a later one, between the reactants and the products, among the states that it calculated. In r²SCAN+rVV10 it's from the adsorbed complex to the saddle.", "eV": {"r²SCAN+rVV10": 1.59, "HSE06-D3(BJ)": 1.75, "rev-vdW-DF2": 1.45, "RPBE": 1.81, "ωB97M-V on a cluster": 2.01}, "agreement": "The slab's 3 methods with dispersion span 0.30 eV, or 19% of r²SCAN+rVV10's value.", "zero_point_term_to_add_eV": {"r²SCAN+rVV10": -0.1}}, {"quantity": "adsorption energy", "definition": "The energy of the adsorbed complex less that of the reactants apart. It's negative where the gas binds, before it reacts. Only places near the reacting sites were searched.", "eV": {"r²SCAN+rVV10": -0.36, "HSE06-D3(BJ)": -0.29, "rev-vdW-DF2": -0.27, "RPBE": 0.29, "ωB97M-V on a cluster": -0.31}, "agreement": "The slab's 3 methods with dispersion agree on the sign, and span 0.09 eV, or 25% of r²SCAN+rVV10's value. RPBE, without dispersion, has the opposite sign to r²SCAN+rVV10.", "zero_point_term_to_add_eV": {"r²SCAN+rVV10": 0.06}}, {"quantity": "reaction energy", "definition": "The energy of the path's end less that of the reactants apart. It's negative where the step releases energy. The product is the minimum in which this path ends, and may not be the lowest.", "eV": {"r²SCAN+rVV10": -0.21, "HSE06-D3(BJ)": -0.05, "rev-vdW-DF2": -0.06, "RPBE": 0.49, "ωB97M-V on a cluster": -0.12}, "agreement": "The slab's 3 methods with dispersion agree on the sign, and span 0.16 eV, or 76% of r²SCAN+rVV10's value. RPBE, without dispersion, has the opposite sign to r²SCAN+rVV10.", "zero_point_term_to_add_eV": {"r²SCAN+rVV10": 0.05}}], "rate_constants": {"about": "log₁₀ of rates in s⁻¹ over one saddle at one site, by harmonic transition-state theory. Each takes its method's energies, and r²SCAN+rVV10's quantum vibrations of the atoms that the zero-point terms cover, with those under 50 cm⁻¹ raised to that. The spread is that of the methods with dispersion. It isn't the whole error, since tunnelling, other paths, anharmonic motion and the other atoms' entropy are left out. None is given where a barrier is too low for the theory, or from a molecule that the method binds by under 3kT. They haven't been checked against measurements, and aren't rates of growth or etching.", "tables": [{"of": "From the gas over the saddle. It's for a free site and an ideal gas at 1 Torr, and holds while adsorbed molecules mostly desorb again. None is given where they would mostly fill the site.", "rates": [{"celsius": 25, "log10_per_second": {"r²SCAN+rVV10": -17.6, "HSE06-D3(BJ)": -21.4, "rev-vdW-DF2": -16.9, "RPBE": -27.3, "ωB97M-V on a cluster": -25.6}, "spread_in_decades": 8.7}, {"celsius": 250, "log10_per_second": {"r²SCAN+rVV10": -9.0, "HSE06-D3(BJ)": -11.1, "rev-vdW-DF2": -8.5, "RPBE": -14.5, "ωB97M-V on a cluster": -13.5}, "spread_in_decades": 5.0}, {"celsius": 600, "log10_per_second": {"r²SCAN+rVV10": -4.2, "HSE06-D3(BJ)": -5.5, "rev-vdW-DF2": -4.0, "RPBE": -7.5, "ωB97M-V on a cluster": -6.9}, "spread_in_decades": 2.9}]}, {"of": "From the adsorbed complex over the saddle. The molecule can desorb instead, so this doesn't rank gases by how readily they react.", "rates": [{"celsius": 25, "log10_per_second": {"r²SCAN+rVV10": -12.7, "HSE06-D3(BJ)": -15.5, "rev-vdW-DF2": -10.5, "RPBE": null, "ωB97M-V on a cluster": -20.0}, "spread_in_decades": 9.5}, {"celsius": 250, "log10_per_second": {"r²SCAN+rVV10": -1.9, "HSE06-D3(BJ)": -3.4, "rev-vdW-DF2": -0.6, "RPBE": null, "ωB97M-V on a cluster": -6.0}, "spread_in_decades": 5.4}, {"celsius": 600, "log10_per_second": {"r²SCAN+rVV10": 3.9, "HSE06-D3(BJ)": 3.0, "rev-vdW-DF2": null, "RPBE": null, "ωB97M-V on a cluster": 1.5}}]}, {"of": "Backwards from the path's end over the saddle.", "rates": [{"celsius": 25, "log10_per_second": {"r²SCAN+rVV10": -10.3, "HSE06-D3(BJ)": -11.4, "rev-vdW-DF2": -7.0, "RPBE": -8.2, "ωB97M-V on a cluster": -16.7}, "spread_in_decades": 9.7}, {"celsius": 250, "log10_per_second": {"r²SCAN+rVV10": -0.3, "HSE06-D3(BJ)": -1.0, "rev-vdW-DF2": 1.6, "RPBE": 0.9, "ωB97M-V on a cluster": -4.0}, "spread_in_decades": 5.6}, {"celsius": 600, "log10_per_second": {"r²SCAN+rVV10": 5.1, "HSE06-D3(BJ)": 4.7, "rev-vdW-DF2": 6.2, "RPBE": 5.8, "ωB97M-V on a cluster": 2.8}, "spread_in_decades": 3.4}]}]}, "notes": ["A separate search over sites and conformers found no product of this equation alone that lies more than 0.05 eV below this path's."], "states": {"about": "All of these are r²SCAN+rVV10's, unless a key names another method. An atom's number is its place in the cell, and a bonded neighbour is any atom within about 1.3 times the sum of the covalent radii, which at a saddle can be a mere contact. Energies count from the surface before the step, with any arriving gas far away. An imaginary wavenumber is from DFT's curvature along a direction that the optimiser's model gave, so its size is roughly a lower limit. Stiff vibrations are the harmonic ones above 1300 cm⁻¹, of the atoms around the reacting bonds alone. A slab's gap and edges are those of the whole thin slab at its k-points, surface states and underside included, so they aren't the material's own. Those points omit Γ, so they can overstate even the slab's gap, and serve only to compare states. Where a molecule has no bound empty level, its LUMO is a state of its box. The dipole is the whole cell's, and is positive where its positive end is on top. Bader's charges are left out where their basins were doubtful, and on a slab with covalent bonds between like atoms, where their signs can mislead. Hirshfeld's are on another scale, and are usually several times smaller. ", "in_order": [{"state": "the surface before the step", "is": "a minimum", "lengths_Å": {"Ge49–Ge42": 2.42}, "bonded_neighbours_Å": {"Ge42": "Ge49 2.42, Ge50 2.44, Ge34 2.45, Ge37 2.45", "Ge49": "F73 1.73, F81 1.78, Ge41 2.42, Ge42 2.42"}, "hirshfeld_charges_e": {"Ge42": -0.01, "Ge49": 0.36}, "gap_eV": {"r²SCAN+rVV10": 1.36, "HSE06-D3(BJ)": 1.75}, "band_edges_from_the_vacuum_eV": {"r²SCAN+rVV10": {"highest_filled": -7.32, "lowest_empty": -5.97}, "HSE06-D3(BJ)": {"highest_filled": -7.62, "lowest_empty": -5.87}}, "dipole_e_Å": -1.81}, {"state": "the arriving gas", "is": "a molecule of HCl", "lengths_Å": {"Cl83–H84": 1.28}, "stiff_vibrations_per_cm": [2979], "bonded_neighbours_Å": {"Cl83": "H84 1.28", "H84": "Cl83 1.28"}, "hirshfeld_charges_e": {"Cl83": -0.11, "H84": 0.11}, "homo_lumo_gap_eV": {"r²SCAN+rVV10": 7.79, "HSE06-D3(BJ)": 8.3}}, {"state": "the adsorbed complex", "is": "a minimum off the path, the lowest that was found with the gas whole, which may lie at another site", "energy_eV": -0.36, "lengths_Å": {"Cl83–H84": 1.29, "H84–F74": 1.86, "Cl83–Ge49": 3.39}, "stiff_vibrations_per_cm": [2778], "bonded_neighbours_Å": {"Ge49": "F81 1.71, F73 1.80, Ge41 2.43, Ge42 2.45", "F74": "Ge50 1.76", "Cl83": "H84 1.29", "H84": "Cl83 1.29"}, "hirshfeld_charges_e": {"Ge49": 0.35, "F74": -0.19, "Cl83": -0.03, "H84": 0.09}, "gap_eV": {"r²SCAN+rVV10": 1.37, "HSE06-D3(BJ)": 1.76}, "dipole_e_Å": -1.69}, {"state": "the path's start", "is": "a minimum", "energy_eV": -0.3, "lengths_Å": {"Ge49–Cl83": 3.66, "Ge42–H84": 3.6, "Cl83–H84": 1.29, "Ge49–Ge42": 2.44}}, {"state": "the saddle", "is": "a saddle", "energy_eV": 1.23, "lengths_Å": {"Ge49–Cl83": 2.35, "Ge42–H84": 1.99, "Cl83–H84": 1.47, "Ge49–Ge42": 2.8}, "angles_deg": {"H84–Cl83–Ge49": 66, "Ge42–Ge49–Cl83": 82, "Cl83–H84–Ge42": 160, "Ge49–Ge42–H84": 51}, "imaginary_wavenumber_per_cm": 626, "bonded_neighbours_Å": {"Ge42": "Ge34 2.45, Ge50 2.46, Ge37 2.48, Ge49 2.80", "Ge49": "F73 1.76, F81 1.79, Cl83 2.35, Ge41 2.47, Ge42 2.80", "Cl83": "H84 1.47, Ge49 2.35", "H84": "Cl83 1.47"}, "hirshfeld_charges_e": {"Ge42": -0.04, "Ge49": 0.38, "Cl83": 0.11, "H84": 0.04}, "gap_eV": {"r²SCAN+rVV10": 1.16, "HSE06-D3(BJ)": 1.54}, "dipole_e_Å": -1.58}, {"state": "the path's end", "is": "a minimum", "energy_eV": -0.21, "lengths_Å": {"Ge49–Cl83": 2.11, "Ge42–H84": 1.54, "Cl83–H84": 2.89, "Ge49–Ge42": 3.59}, "stiff_vibrations_per_cm": [2048], "bonded_neighbours_Å": {"Ge42": "H84 1.54, Ge34 2.42, Ge50 2.44, Ge37 2.45", "Ge49": "F73 1.75, F81 1.78, Cl83 2.11, Ge41 2.45", "Cl83": "Ge49 2.11", "H84": "Ge42 1.54"}, "hirshfeld_charges_e": {"Ge42": 0.05, "Ge49": 0.42, "Cl83": -0.04, "H84": -0.08}, "gap_eV": {"r²SCAN+rVV10": 1.41, "HSE06-D3(BJ)": 1.8}, "dipole_e_Å": -1.68}]}, "structures": {"about": "Positions in Å of the reacting groups and the atoms that hold them, with the vacuum along +z. The minima and saddles are r²SCAN+rVV10's. The slab is periodic in its plane, so two bonded atoms may be printed a cell apart.", "the path's start": "Ge34 5.66 8.53 12.71; Ge37 8.43 5.64 12.58; Ge41 4.21 4.15 13.90; Ge42 7.11 7.11 14.09; Ge49 5.70 5.48 15.24; Ge50 9.08 7.97 15.27; F73 4.82 5.88 16.67; F81 6.91 4.33 15.87; Cl83 5.75 8.70 16.99; H84 7.01 8.91 17.20", "the saddle": "Ge34 5.70 8.52 12.66; Ge37 8.41 5.62 12.60; Ge41 4.16 4.11 13.94; Ge42 6.99 7.00 14.08; Ge49 5.73 5.01 15.61; Ge50 8.95 7.95 15.21; F73 5.40 3.77 16.81; F81 7.49 4.73 15.78; Cl83 5.34 6.81 17.06; H84 6.10 7.17 15.85", "the path's end": "Ge34 5.67 8.59 12.59; Ge37 8.43 5.61 12.55; Ge41 4.20 4.10 14.01; Ge42 7.09 7.15 13.91; Ge49 5.54 4.67 15.98; Ge50 8.95 7.96 15.27; F73 5.61 3.11 16.77; F81 7.30 4.73 15.67; Cl83 5.11 6.12 17.44; H84 5.98 6.46 14.71"}, "run_times": ["search for the lowest product with the learned potential PET-MAD and D3(BJ), 2 runs (82 to 84 atoms): 160 to 266 s each on 16 vCPUs (AMD EPYC, Intel Xeon).", "relaxations with the learned potential PET-MAD and D3(BJ) (82 atoms): 136 s on 8 vCPUs (AMD EPYC).", "search for the step's paths with the learned potential PET-MAD and D3(BJ) (84 atoms): 2,234 s on 16 vCPUs (AMD EPYC).", "starts for a second search with the learned potential PET-MAD and D3(BJ) (84 atoms): 247 s on 8 vCPUs (AMD EPYC).", "searches for saddles and their ends with a learned potential, and not DFT (84 atoms): 45 s on one shared H100.", "single points on a second search's paths with the learned potential PET-MAD and D3(BJ) (84 atoms): 118 s on 4 vCPUs (AMD EPYC).", "first guesses at the step's saddles with the learned potential PET-MAD and D3(BJ) (84 atoms): 188 s on 16 vCPUs (Intel Xeon).", "relaxations with a learned potential, and not DFT (84 atoms): 54 s on one shared H100.", "checks of the proposed structures with the learned potential PET-MAD and D3(BJ) (84 atoms): 16 s on 8 vCPUs (Intel Xeon).", "single points of a molecule or a capped cluster in HSE06-D3(BJ), ωB97M-V, r²SCAN+rVV10, in a triple-zeta basis, in PySCF, 4 runs (20 to 22 atoms): 166 to 311 s each on 16 vCPUs (AMD EPYC, Intel Xeon).", "single points of a molecule or a capped cluster in HSE06-D3(BJ), ωB97M-V, r²SCAN+rVV10, in a triple-zeta basis, in PySCF (2 atoms): 6 s on 8 vCPUs (AMD EPYC)."]}